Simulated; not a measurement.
{"formula": "SrAl2GeO6", "space_group": "C2/c", "property": "effective masses", "method": {"name": "r²SCAN without spin–orbit coupling or phonons, as the bare bands' conductivity masses, averaged over each edge's carriers at 300 K", "program": "The DFT code and BoltzTraP2 26.3.1", "known_error": "In our tests against HSE06 with spin–orbit coupling, r²SCAN's mean masses were 8% off for the electrons of 12 semiconductors and 13% off for the holes of nine, which were mostly too light."}, "notes": ["A carrier's mass is the harmonic mean over directions.", "The distance to the next band is the least at one k-point, among the states within 0.1 eV of the edge.", "Coordinates of k are in the reciprocal axes of the conventional cell.", "The remaining notes are on the crystal's structure and ground state.", "The gap in r²SCAN is typically 20 to 30% too narrow, by our tests."], "values": {"electron_mass_mₑ": 0.45, "electron_masses_by_direction_mₑ": {"at 7° from [101]": 0.43, "along b": 0.46, "at 21° from c": 0.47}, "electron_density_of_states_mass_mₑ": 0.45, "effective_density_of_conduction_states_at_300_K_per_cm3": 7.5e+18, "conduction_bottom_at": "Γ", "distance_to_the_next_conduction_band_eV": 2.42, "hole_mass_mₑ": 2.4, "hole_masses_by_direction_mₑ": {"at 15° from the normal to the bc plane": 1.9, "along b": 2.1, "at 15° from c": 3.8}, "hole_density_of_states_mass_mₑ": 2.3, "effective_density_of_valence_states_at_300_K_per_cm3": 8.8e+19, "valence_top_at": "zone-boundary point k = (0, 1, 0)", "distance_to_the_next_valence_band_eV": 0.22}, "structure": {"cell": {"a": 9.625, "b": 10.931, "c": 5.618, "beta": 110.07}, "sites": [["Sr", "4e", 0, 0.1542, 0.25], ["Al", "8f", 0.2362, 0.08, 0.8419], ["Ge", "4e", 0, 0.6947, 0.25], ["O", "8f", 0.0779, 0.3739, 0.0439], ["O", "8f", 0.1354, 0.2117, 0.698], ["O", "8f", 0.179, 0.0229, 0.0849]], "relaxed_in": "r²SCAN", "starting_structure": "a calculated one from the Alexandria database"}, "ground_state": {"method": "r²SCAN", "program": "dft", "energy_above_hull_meV_per_atom": 60, "magnetic_order": "none"}, "run_times": {"this_property": ["r²SCAN single point with band energies, 6 runs (20 atoms, 36 k-points): from 8 s (bands at 35 k-points) to 24 s (bands at 295 k-points) on 16 vCPUs, summing to 84 s.", "BoltzTraP2, band interpolation and Boltzmann transport (20 atoms, 5 bands, 512 irreducible k-points): 22 s on 4 vCPUs (AMD EPYC).", "Together these used 24 vCPU-minutes."]}}